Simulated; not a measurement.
{"material": "amorphous Si₅₀Li₂₃Al₁₅Sr₁₂ oxide", "nominal_atomic_percent": {"Al": 6.1, "Li": 9.35, "O": 59.35, "Si": 20.33, "Sr": 4.88}, "how_its_cells_were_made": "The learned potential PET-MAD-S 1.6 cooled 6 melts of about 102 atoms (starting temperature 4000 to 4400 K) at 110 to 120 K/ps, with its pressure corrected to DFT's, to 45% of their starting temperature, and then to 300 K in a few ps. VASP, in r²SCAN+rVV10 without spin, then relaxed each glass's atoms and volume at 0 K. Springs kept the hot anions from pairing. So fast a quench leaves more disorder than a real glass has, and the composition may really crystallise or unmix.", "cell": "Number 2 of 6. One cell's values scatter about the glass's.", "atoms_in_the_cell": {"Al": 7, "Li": 9, "O": 60, "Si": 20, "Sr": 5}, "structure": {"method": "A learned potential's quench, last relaxed in r²SCAN+rVV10 by our DFT code.", "cubic_cell_side_angstrom": 10.998, "positions_angstrom": {"Al": [[4.19, 2.68, 2.38], [1.76, 6.11, 7.0], [1.73, 0.18, 8.91], [10.23, 6.42, 10.92], [2.95, 0.71, 6.05], [7.43, 9.56, 3.86], [8.59, 2.31, 8.21]], "Li": [[1.15, 8.67, 8.32], [4.92, 0.07, 10.71], [7.97, 9.01, 9.89], [9.44, 2.94, 3.73], [10.73, 9.62, 0.29], [5.6, 10.74, 5.84], [10.28, 8.79, 2.63], [1.44, 2.71, 6.92], [1.78, 0.07, 2.55]], "O": [[9.26, 3.16, 6.79], [3.94, 2.56, 0.68], [9.41, 4.95, 0.3], [4.04, 1.17, 3.33], [9.54, 7.35, 9.61], [3.55, 9.8, 2.37], [1.99, 1.07, 7.49], [1.42, 1.87, 2.57], [9.15, 10.43, 10.59], [4.87, 7.64, 2.3], [9.18, 7.78, 6.88], [8.06, 4.19, 3.73], [6.55, 6.17, 7.6], [5.09, 3.59, 7.85], [0.05, 10.49, 1.88], [8.58, 2.88, 9.91], [7.4, 3.48, 1.12], [9.35, 5.43, 7.82], [0.29, 8.82, 4.18], [3.89, 9.99, 6.3], [6.59, 5.71, 2.11], [7.96, 9.7, 5.55], [2.37, 2.32, 5.25], [7.24, 7.84, 3.53], [2.99, 3.63, 9.45], [10.13, 5.39, 5.34], [2.72, 9.74, 8.72], [4.69, 5.68, 9.47], [0.51, 3.77, 4.05], [4.6, 1.51, 9.32], [1.72, 6.02, 5.2], [4.68, 1.4, 6.54], [5.8, 10.26, 3.91], [9.88, 1.19, 8.55], [0.3, 10.16, 9.26], [8.57, 10.3, 2.75], [2.35, 7.64, 1.7], [5.41, 6.21, 4.46], [6.49, 7.5, 10.01], [6.28, 10.07, 10.02], [5.65, 3.36, 3.02], [2.66, 7.79, 6.97], [2.1, 1.28, 10.27], [5.56, 0.22, 1.41], [10.39, 0.44, 4.26], [1.84, 10.69, 4.99], [3.2, 5.18, 7.31], [0.72, 4.42, 7.15], [3.04, 3.77, 3.21], [9.5, 1.74, 2.1], [7.11, 5.02, 9.95], [0.49, 6.97, 7.94], [0.89, 5.75, 0.33], [4.9, 8.52, 8.32], [10.57, 10.0, 6.4], [8.73, 9.89, 8.17], [10.69, 7.72, 1.1], [4.2, 8.69, 10.94], [0.5, 6.14, 2.97], [6.95, 1.73, 7.94]], "Si": [[0.29, 10.23, 4.93], [6.98, 4.17, 2.57], [0.98, 6.79, 1.56], [9.89, 6.93, 8.09], [3.77, 8.43, 1.46], [9.92, 0.29, 2.69], [9.08, 9.41, 6.66], [3.98, 4.58, 8.56], [5.45, 8.74, 9.82], [4.82, 10.89, 2.76], [6.25, 6.11, 9.13], [0.49, 5.37, 4.39], [10.17, 4.48, 6.78], [8.1, 4.14, 10.8], [3.56, 9.01, 7.55], [1.84, 2.8, 3.78], [6.02, 6.84, 3.11], [3.4, 2.26, 10.21], [5.37, 1.98, 7.89], [9.77, 10.72, 9.15]], "Sr": [[2.73, 8.29, 4.55], [7.61, 0.94, 0.58], [7.68, 6.14, 5.57], [0.24, 2.82, 0.7], [4.4, 4.15, 5.28]]}}, "density": {"method": "The volume that VASP's r²SCAN+rVV10 gave after the learned potential's quench.", "known_error": "It was 4% from the measured density (root mean square) in 45 oxide glasses and dense films.", "g_per_cm3": 2.76}, "thermal_conductivity": {"method": "Calculated by the harmonic theory of Allen and Feldman, in r²SCAN+rVV10 without spin, by our plane-wave PAW DFT code. That relaxed the cell's atoms again at its volume, to 0.003 eV/Å, and found its force constants by perturbation theory, at 500 eV and Γ. They were interpolated to 4×4×4 wavevectors, with the long-ranged forces of the Born charges. A mode's diffusivity sums its couplings to the others by the heat flux, and we gave that sum's delta function a Gaussian's standard deviation of 1.4 meV, which is four spacings of the lower half of the modes. The modes have Bose–Einstein statistics, and the structure is frozen at every temperature. Anharmonicity, the long free paths of sound waves, any electrons' heat and a film's interfaces are left out.", "known_error": "It usually reads low, and it failed its check on films. For about 55 bulk oxide glasses at room temperature, it gave a median 0.8 of the measured value, and 0.65 to 1.1 for eight in ten. About a quarter of those were measured as diffusivities, which we multiplied by our own heat capacities. For 19 oxide and nitride films the median was 0.8 too, but that range was 0.5 to 1.6, and it predicted the changes between one laboratory's films no better than assuming none. In–Zn and In–Ga–Zn oxides read 0.45 to 0.75, and no oxide of Hf or Zr could be checked. Other temperatures are nearly unchecked, and the cold values can be much lower still, as Si₃N₄'s was at 100 K.", "cautions": ["Some of these results are doubtful; see the notes after them."], "at_300_k_w_per_m_k": 0.883, "along_x_y_and_z_at_300_k_w_per_m_k": [0.879, 0.91, 0.86], "by_temperature_w_per_m_k": {"100 K": 0.44, "150 K": 0.612, "200 K": 0.733, "250 K": 0.819, "300 K": 0.883, "400 K": 0.969, "500 K": 1.02, "600 K": 1.05}, "notes_on_the_results": {"cautions": ["In this cell, some interpolated modes away from Γ are imaginary, and are left out."]}}, "dielectric_response": {"method": "Perturbation theory in r²SCAN+rVV10 by our DFT code, on a shifted 2×2×2 mesh, with the ions' part from the harmonic modes at Γ. One soft mode can dominate that part in a cell.", "known_error": "These weren't themselves checked against measurements. In 356 oxide cells both constants were a median 2% above those of a method in VASP, whose static constant erred by about 25% against measured oxides. That one was 1.6 to 1.8 times too high for five of nine films with much La or Zr, and only 0.4 to 0.6 of the four highest measured constants, those of Nb₂O₅, SrTa₂O₆, LaLuO₃ and a bismuth borate.", "electronic_dielectric_constant": 2.44, "static_dielectric_constant": 7.46, "mean_born_charges_e": {"Al": 2.73, "Li": 1.04, "O": -1.69, "Si": 3.05, "Sr": 2.42}}, "run_times": ["r²SCAN+rVV10 relaxation, perturbation theory with a field and Allen–Feldman sums in our DFT code (101 atoms): 445 s on 16 vCPUs (AMD EPYC)."]}